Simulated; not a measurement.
{"formula": "Th2O(PO4)2", "space_group": "Cmce", "property": "point defect", "of": {"defect": "La on Th's site"}, "method": {"name": "r²SCAN supercell at one k-point, searched from several starting structures in PBEsol, relaxed in VASP, given its energies by single points in our DFT code, corrected for its size, and set against HSE06's band edges", "program": "VASP 6.6.1 for the supercells' structures, with our DFT code for their energies, our DFT code for the band edges and the permittivity, and pydefect 0.10.1 for the correction", "known_error": "Twenty-four acceptors' levels were 0.26 eV from measured ones on average, and mostly too deep; formation energies were 0.5 eV off for Schottky and Frenkel pairs, nearly all in halides, and a like calculation of neutral oxygen vacancies was 0.8 eV off. All those tests but the oxygen vacancies' had VASP's energies for the supercells, and not our DFT code's. The cells weren't relaxed again in our DFT code, which would usually change the energies only slightly. A capture's relaxation and emission peak are more sensitive to that."}, "notes": ["Charges from +3 to −1 were calculated, in a supercell of 104 atoms whose images lie 11.7 Å apart. There, at one mean-value k-point, away from Γ, VASP relaxed 17 defect structures with PBEsol, and then, with r²SCAN, the best at each charge that the defect held. A relaxation stops, often at its first step in the second functional, once it is predicted to gain under 4 meV more in the first or 8 meV in the second, and that gain is counted. One that runs out of steps may have up to 50 meV left. The size correction (after Kumagai and Oba) uses a static permittivity of 8.7 to 9.6 by axis.", "The remaining notes are on the crystal's structure and ground state.", "The gap in r²SCAN is typically 20 to 30% too narrow, by our tests."], "caution": "Some of these results are doubtful; see the notes after them.", "structure": {"cell": {"a": 7.219, "b": 9.266, "c": 12.915}, "sites": [["Th", "8f", 0, 0.2072, 0.0725], ["P", "8f", 0, 0.1104, 0.3595], ["O", "4a", 0, 0, 0], ["O", "8f", 0, 0.0519, 0.6236], ["O", "8f", 0, 0.1462, 0.2448], ["O", "16g", 0.167, 0.1822, 0.416]], "relaxed_in": "r²SCAN", "starting_structure": "a calculated one from the Materials Project"}, "values": {"host_band_gap_eV": 6.95, "stable_charges": null, "transition_levels": [{"charges": "+2/+1", "above_valence_band_eV": null, "below_conduction_band_eV": null}, {"charges": "+1/0", "above_valence_band_eV": null, "below_conduction_band_eV": null}, {"charges": "0/-1", "above_valence_band_eV": 1.39, "below_conduction_band_eV": 5.56}], "formation_energy_with_fermi_level_at_valence_band_top_eV": {"+2": null, "+1": null, "0": 2.57, "-1": 3.96}, "formation_energy_with_fermi_level_in_mid_gap_eV": 0.48, "growth_for_these_energies": {"favours_the_defect": "most", "chemical_potentials_from_elements_at_0_K_eV": {"La": -9.31, "Th": -10.38}, "in_equilibrium_with": ["the phases into which the crystal would decompose, in its place", "O₂ gas at 1000 K and 1 bar", "solid ThO₂ from the Materials Project", "solid Th₄(PO₄)₄(P₂O₇) from the Materials Project", "solid LaPO₄ from the Materials Project"]}, "unpaired_electrons": {"+2": null, "+1": 0, "0": 1, "-1": 0}, "capture_of_a_carrier": {"charge_before": 0, "captures": "electron", "zero_phonon_line_eV": 5.56, "relaxation_energy_eV": 1.69, "mean_phonon_energy_meV": 50, "huang_rhys_factor": 33.7, "classical_barrier_to_nonradiative_capture_eV": 2.21, "emission_peak_if_radiative_eV": 3.87, "emission_width_at_300_K_eV": 0.79}}, "ground_state": {"method": "r²SCAN", "program": "our DFT code", "energy_above_hull_meV_per_atom": 9, "magnetic_order": "none"}, "notes_on_the_results": {"notes": ["Aligned by the mean electrostatic potential, HSE06's valence-band top lies 0.79 eV below r²SCAN's, and its conduction-band bottom 0.38 eV above r²SCAN's, whose gap is 5.78 eV with the supercell's settings. These values leave out spin–orbit coupling, which narrows the ground state's gap by 0.10 eV. Unless it is said below, a deep level stays put while those edges move, so its depth changes by that edge's shift.", "The formation energies and levels are from single points in our DFT code with r²SCAN, at the same k-point, on the structures that VASP relaxed: the perfect cell's and the defect's at charges of +3, +2, +1, 0 and −1. The elements' energies are our DFT code's too, as the chemical potentials are. The structures, the spins, the orbitals that decide which states count and the relaxation that follows a capture are VASP's. So are r²SCAN's own gap and band edges above, and the energy by which the perfect crystal traps a carrier, which therefore compares only roughly with the energies here.", "At a charge of −1, it has 7 O at 2.23 to 2.66 Å, where Th had 7 O at 2.14 to 2.57 Å. At a charge of 0, with one unpaired electron and 85% of the atoms' spin on one O, it has 7 O at 2.30 to 2.64 Å, where Th had 7 O at 2.14 to 2.57 Å. At a charge of +2, with one unpaired electron and 94% of the atoms' spin on two O, it has 7 O at 2.21 to 2.66 Å, where Th had 7 O at 2.14 to 2.57 Å, and lies 0.4 Å off the site, and one O atom has moved 2.4 Å off its site, and two O have formed a bond of 1.34 Å.", "These energies put the crystal 9 meV per atom above its competing phases of other formulas, which is within the functional's error, so it is taken as level with them, which narrows the chemical potentials' range or fixes them.", "At a charge of 0 the defect can capture an electron from the conduction-band bottom, which frees 5.56 eV. The atoms then move, by 4.7 amu^½ Å in mass-weighted distance, and give 1.69 eV to phonons, so the emission peaks at 3.87 eV. Of that relaxation, 0.39 eV is the correction for the cell's size, mostly for the ions' polarisation beyond it. The motion and its forces are only those within the cell. By the forces that set off that motion, the phonons' mean energy is 50 meV, and so the Huang–Rhys factor is 34. That makes the band 0.69 eV wide at half its height in the cold, and 0.79 eV at 300 K. The two states' parabolas cross 2.2 eV up, which is the classical barrier to capture without light. Any error in HSE06's gap passes into these energies. Stiff modes rule the phonons' mean energy, so the Huang–Rhys factor is a lower bound. The electron is taken from its band's edge, though by this method it first traps itself in this crystal, by 0.86 eV, which would lower the zero-phonon line by as much. In our tests in GaN, this method's emission peaks were 0.15 to 0.9 eV too low.", "Where La has a partly filled d or f shell, its levels are less sure, since r²SCAN misplaces such a shell. Much of the conduction-band bottom lies on Th, whose 5f levels r²SCAN misplaces, so the defect's levels are less sure than usual.", "The closed shell at a charge of +1 came out unstable beside a stable open one, from whose structure it wasn't started. So a lower form or spin of it may have been missed, and its energy and levels aren't settled.", "These numbers aren't settled, and are only for information. With the Fermi level at the valence-band top, the formation energy came out at 2.50 eV at a charge of +1.", "O₂ is taken as no richer than at 1000 K and 1 bar, and all else is at 0 K. With the Fermi level less than 2.99 eV below the conduction-band bottom its energy is below zero, so it would form until it had pushed the Fermi level back.", "Its structure at a charge of +1 isn't described here, and may differ by bonds that are broken or made. Only the nearest neighbours are listed, so longer bonds may be left out. HSE06 often makes so wide a gap too narrow, by a few tenths of an eV or, in the widest, by over 2 eV, so levels may lie further from one edge or both than is given, and one just inside the true gap may be missed. The edges' error also passes into the formation energies of charged states, and of those with a shallow or localised carrier.", "With two or more holes, this defect may have a lower structure than the search found, since two O atoms can then bond, and not every pair was tried. So the values that this is likeliest to change aren't given, and the others are for the structures that were found."]}, "run_times": {"this_property": ["Our DFT code, r²SCAN single point (26 atoms, 24 k-points): 16 s on 4 vCPUs (Intel Xeon).", "Our DFT code, HSE06 single point (26 atoms, 16 k-points): 49 s on 16 vCPUs (AMD EPYC).", "Our DFT code, r²SCAN single point with band energies (26 atoms, 75 k-points, bands at 4 k-points): 6 s on 16 vCPUs (AMD EPYC).", "Our DFT code, r²SCAN DFPT Γ-point phonons, permittivity and Born charges with their ground state (26 atoms, 24 k-points, further k-points of its own for the field's response): 84 s on 16 vCPUs (Intel Xeon).", "pydefect, finite-size charge corrections, 21 runs: 1 to 4 s each on 4 vCPUs, summing to 46 s.", "Our DFT code, r²SCAN single point, 6 runs (104 atoms, 1 k-point): from 39 s to 2.1 min (charged cell) on 4 vCPUs (Intel Xeon), summing to 8.8 min.", "Its runs, timed or not, include those on the perfect crystal, and any on an element, but not those behind its hull of competing phases."]}}